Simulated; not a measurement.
{"formula": "Sr2ScZrO6", "space_group": "C2/m", "property": "phonon spectrum", "method": {"name": "harmonic phonons by finite displacements in r²SCAN", "program": "Our DFT code for the forces and phonopy 4.13 for the dynamical matrices, with our own scripts for the force constants, their interpolation and the sums", "known_error": "In our tests of r²SCAN, 11 of 136 crystals with a measured structure had an imaginary mode, and in 7 crystals whose lowest mode was at 20i to 73i cm⁻¹, VASP's lay within 9 cm⁻¹ of it. Those tests had phonopy's usual interpolation, and not this one, which hasn't been tested against measurement. It's least sure for the softest sound waves, which it can make too stiff or too soft, above all in layers, chains or molecules."}, "notes": ["The force constants are from frozen waves at 6 distinct wavevectors, on a superlattice that is at least 11 Å across.", "The electrons are smeared by 0.15 eV, which weakens any anomaly that comes from the Fermi surface.", "The zone's boundary is listed only where a wave doubles the cell.", "The k-points can move a metal's low modes far: in our tests a denser mesh raised one by half in one metal, and made a large imaginary one real in another.", "The spectrum is that of this magnetic state, and weak moments that the real metal lacks could hide an instability.", "A negative frequency is an imaginary one.", "Wavevectors q are in the reciprocal axes of the conventional cell.", "The remaining notes are on the crystal's structure and ground state.", "r²SCAN can give a metal moments that are too large, or that the real one lacks, and can choose the wrong order."], "caution": "Some of these results are doubtful; see the notes after them.", "values": {"has_imaginary_modes": true, "most_imaginary_frequency_cm-1": -68, "most_imaginary_at": "q = (1, 0, 0)", "highest_frequency_cm-1": 750, "optical_frequencies_at_gamma_cm-1": [64, 67, 88, 123, 124, 125, 134, 148, 158, 163, 182, 192, 216, 235, 257, 286, 289, 306, 358, 362, 384, 490, 502, 522, 538, 552, 750], "frequencies_at_zone_boundary_cm-1": {"q = (1, 0, 0)": [-68, 68, 69, 104, 111, 115, 126, 129, 143, 154, 164, 210, 212, 215, 228, 239, 259, 262, 267, 297, 307, 309, 328, 405, 469, 496, 512, 535, 585, 691], "q = (1, 0, 1/2)": [40, 80, 80, 81, 93, 98, 105, 128, 141, 157, 162, 166, 169, 214, 232, 239, 248, 276, 283, 308, 309, 314, 332, 374, 497, 501, 519, 534, 606, 667], "q = (0, 0, 1/2)": [57, 67, 68, 91, 95, 98, 111, 123, 145, 147, 160, 174, 178, 192, 220, 234, 281, 282, 287, 289, 306, 325, 349, 357, 492, 507, 522, 531, 608, 667], "q = (1/2, 1/2, 0)": [61, 70, 83, 92, 105, 115, 125, 129, 141, 163, 175, 181, 192, 202, 230, 247, 251, 268, 279, 306, 309, 323, 334, 346, 493, 510, 518, 534, 600, 662], "q = (1/2, 1/2, 1/2)": [68, 73, 83, 94, 96, 104, 120, 136, 136, 158, 172, 190, 201, 220, 240, 242, 244, 257, 278, 288, 289, 301, 331, 405, 479, 492, 502, 531, 609, 684]}, "dispersion_cm-1": {"(ζ, 0, 0)": {"ζ = 0": [0, 0, 0, 64, 67, 88, 123, 124, 125, 134, 148, 158, 163, 182, 192, 216, 235, 257, 286, 289, 306, 358, 362, 384, 490, 502, 522, 538, 552, 750], "ζ = 1/2*": [-54, 63, 73, 91, 92, 109, 117, 120, 129, 148, 157, 186, 194, 195, 197, 234, 238, 267, 287, 300, 303, 326, 356, 384, 501, 502, 519, 541, 542, 718], "ζ = 1": [-68, 68, 69, 104, 111, 115, 126, 129, 143, 154, 164, 210, 212, 215, 228, 239, 259, 262, 267, 297, 307, 309, 328, 405, 469, 496, 512, 535, 585, 691]}, "(0, ζ, 0)": {"ζ = 0": [0, 0, 0, 64, 67, 88, 123, 124, 125, 134, 148, 158, 163, 182, 192, 216, 235, 257, 286, 289, 306, 358, 362, 384, 490, 502, 522, 538, 552, 750], "ζ = 1/2*": [67, 75, 93, 93, 95, 119, 120, 135, 157, 160, 178, 180, 188, 208, 209, 238, 244, 268, 280, 291, 307, 324, 349, 358, 484, 510, 520, 533, 590, 676], "ζ = 1": [-68, 68, 69, 104, 111, 115, 126, 129, 143, 154, 164, 210, 212, 215, 228, 239, 259, 262, 267, 297, 307, 309, 328, 405, 469, 496, 512, 535, 585, 691]}, "(0, 0, ζ)": {"ζ = 0": [0, 0, 0, 64, 67, 88, 123, 124, 125, 134, 148, 158, 163, 182, 192, 216, 235, 257, 286, 289, 306, 358, 362, 384, 490, 502, 522, 538, 552, 750], "ζ = 1/4*": [32, 59, 65, 91, 96, 105, 105, 119, 126, 137, 159, 163, 173, 190, 200, 231, 248, 259, 284, 289, 315, 342, 350, 380, 493, 504, 529, 542, 552, 719], "ζ = 1/2": [57, 67, 68, 91, 95, 98, 111, 123, 145, 147, 160, 174, 178, 192, 220, 234, 281, 282, 287, 289, 306, 325, 349, 357, 492, 507, 522, 531, 608, 667]}}, "density_of_states": {"bin_width_cm-1": 40, "percent_of_modes": [1, 7, 13, 12, 10, 9, 9, 11, 5, 3, 0, 0, 9, 5, 1, 1, 2, 1, 0], "percent_imaginary": 0.5}, "mean_frequency_cm-1": null, "zero_point_energy_meV_per_atom": null, "vibrational_entropy_J_per_K_mol_atoms": null, "isochoric_heat_capacity_J_per_K_mol_atoms": null}, "structure": {"cell": {"a": 10.032, "b": 5.801, "c": 5.831, "beta": 125.38}, "sites": [["Sr", "4i", 0.2504, 0, 0.7594], ["Sc", "2a", 0, 0, 0], ["Zr", "2d", 0, 0.5, 0.5], ["O", "4i", 0.2504, 0, 0.327], ["O", "8j", 0.0416, 0.2502, 0.7912]], "relaxed_in": "r²SCAN", "starting_structure": "a calculated one from the Alexandria database"}, "ground_state": {"method": "r²SCAN", "program": "our DFT code", "energy_above_hull_meV_per_atom": 87, "magnetic_order": "ferromagnetic"}, "notes_on_the_results": {"notes": ["For the interpolation, each force constant is shared among its pair's periodic images, with weights that fall as the seventh power of their distance, and the shares are then adjusted to meet Born and Huang's conditions of rotational invariance and zero stress. That leaves the modes at the superlattice's own wavevectors as they were calculated.", "The imaginary modes weren't calculated again with more k-points, although too few can make one where the bands are steep.", "There are imaginary modes at 1 of the 6 wavevectors that were calculated. The lowest calculated mode is 68i cm⁻¹ at the zone-boundary point q = (1, 0, 0). It has 55% of its kinetic energy on O and 45% on Sr. O moves furthest. So in r²SCAN the crystal would distort at 0 K, but that functional can invent such a mode in a magnetic metal. In our test it gave a stable ferromagnet (hcp Co) a mode of about 250i cm⁻¹ in two codes, where PBEsol has a real one at 266 cm⁻¹.", "The sums over the modes don't count as values, since they need every mode to be real. With every imaginary mode, which is 0.5% of all, taken as a real one of the same size, the sums over the zone give a mean frequency of 266 cm⁻¹, a zero-point energy of 49.5 meV per atom, and at 298 K an entropy of 26.2 and a heat capacity of 21.2 J/(K·mol of atoms). The lowest gap in the spectrum runs from 405 to 469 cm⁻¹.", "It's calculated as a metal, without LO–TO splitting, so if the real crystal has a gap, the top of each band of modes may be too low.", "The forces are those of its calculated ferromagnetic order at 0 K.", "The dispersion's lines are in the reciprocal axes of the conventional cell, and run from Γ up to the wave that doubles the primitive cell. A point with * is interpolated, which is least sure for the lowest branches, and can make a real mode imaginary, or an imaginary one real.", "The remaining notes are on the crystal's structure and ground state.", "The crystal's carriers and moments are those of holes in its anions' p bands. A functional without exact exchange spreads such holes too far, and so can a hybrid on the same symmetric structure. A real crystal would probably trap them, on single anions or in bonds between two, and not be a magnetic metal."]}, "run_times": {"this_property": ["Our DFT code, r²SCAN single point, 85 runs (spin-polarised): from 18 s (10 atoms, 8×8×8 k-mesh) to 2.5 min (20 atoms, 256 k-points) on 16 vCPUs, summing to 1.8 h.", "phonopy, phonon spectrum and thermal properties from given force constants (10 atoms): 2 s on 4 vCPUs (AMD EPYC).", "phonopy, phonon spectrum and thermal properties from given force constants (10 atoms): 5 s on 1 vCPU (Intel Xeon).", "phonopy, phonon density of states from given force constants (10 atoms): 2 s on 1 vCPU (Intel Xeon).", "phonopy, phonon dispersion from given force constants (10 atoms): 1 s on 1 vCPU (Intel Xeon).", "Together these used 29 vCPU-hours."]}}